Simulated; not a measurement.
{"material": "amorphous C₃₈H₂₄B₂₀N₁₈ at 3.118 g/cm³", "nominal_atomic_percent": {"B": 20.0, "C": 38.0, "H": 24.0, "N": 18.0}, "how_its_cells_were_made": "Learned potentials (NEPs) cooled 6 melts of about 119 atoms (starting temperature 4000 K) at 35 to 560 K/ps, at the stated density. Of several coolings of each, the amorphous one of lowest energy was annealed by the learned potential PET-MAD. The amorphous ones were 6 from NEP89. VASP, in r²SCAN+rVV10 without spin, then relaxed each glass's atoms at 0 K. Springs hindered gas molecules from forming while it was hot. The density is an input. So fast a quench leaves far more dangling bonds than a real film has, and the composition may really crystallise or unmix.", "cell": "Number 4 of 6. One cell's values scatter about the glass's.", "atoms_in_the_cell": {"B": 23, "C": 44, "H": 28, "N": 21}, "structure": {"method": "A learned potential's quench, last relaxed in r²SCAN+rVV10 by our DFT code.", "cubic_cell_side_angstrom": 8.366, "positions_angstrom": {"B": [[0.99, 0.85, 0.67], [3.12, 4.98, 4.53], [6.59, 1.39, 4.14], [4.05, 4.44, 1.61], [0.57, 0.7, 4.91], [1.99, 4.66, 2.88], [2.53, 1.89, 5.88], [6.14, 5.18, 0.42], [0.55, 2.96, 6.55], [2.29, 0.48, 3.25], [5.93, 1.11, 0.38], [6.63, 6.7, 4.38], [7.25, 3.04, 8.06], [5.23, 6.99, 1.82], [6.82, 7.2, 7.99], [2.72, 6.79, 1.8], [7.82, 7.13, 5.66], [4.89, 3.36, 8.1], [2.3, 7.08, 5.18], [7.29, 0.93, 6.62], [0.6, 6.79, 3.25], [4.31, 6.04, 0.14], [1.77, 2.9, 4.36]], "C": [[5.49, 6.01, 5.22], [4.52, 2.98, 4.82], [3.98, 2.96, 7.08], [5.4, 4.58, 3.52], [1.6, 2.98, 7.92], [7.99, 7.17, 0.77], [0.8, 6.49, 0.22], [0.92, 5.23, 0.95], [4.47, 0.06, 2.11], [0.73, 5.07, 4.88], [2.18, 2.5, 1.74], [4.95, 3.51, 2.54], [2.82, 2.18, 7.45], [7.29, 5.03, 6.49], [1.08, 2.31, 0.73], [3.16, 7.27, 6.47], [4.68, 2.15, 6.02], [3.63, 0.12, 6.77], [3.38, 4.18, 6.5], [4.47, 2.37, 3.43], [6.95, 0.95, 1.54], [2.51, 5.01, 7.42], [3.15, 3.56, 5.1], [1.84, 1.96, 3.08], [4.5, 5.61, 4.2], [6.58, 5.21, 2.9], [4.49, 0.25, 4.59], [3.33, 0.82, 8.07], [6.01, 4.75, 5.8], [3.06, 6.38, 7.64], [3.81, 1.01, 5.65], [8.26, 4.32, 1.5], [5.1, 1.01, 3.45], [6.47, 6.75, 2.81], [7.76, 6.97, 2.19], [2.17, 7.07, 0.32], [8.18, 2.95, 0.96], [5.75, 3.8, 4.71], [7.3, 2.32, 1.96], [6.18, 3.22, 1.73], [1.96, 4.34, 0.26], [8.15, 0.2, 1.23], [2.11, 0.11, 0.1], [6.82, 4.59, 1.64]], "H": [[7.79, 0.01, 3.38], [5.11, 6.65, 6.0], [6.46, 0.44, 2.31], [0.49, 0.3, 2.11], [6.82, 7.77, 4.94], [4.11, 4.93, 6.31], [3.45, 2.21, 3.25], [5.66, 1.92, 6.31], [7.4, 4.92, 3.51], [4.31, 6.44, 3.57], [4.29, 1.81, 1.22], [0.7, 8.15, 6.82], [5.48, 0.01, 7.04], [0.6, 6.33, 7.54], [0.77, 1.8, 3.06], [3.11, 4.81, 3.28], [0.19, 4.15, 2.5], [1.56, 5.11, 6.93], [8.02, 4.89, 8.17], [5.26, 8.11, 5.11], [3.88, 7.81, 4.25], [1.61, 0.33, 7.51], [7.13, 2.71, 5.61], [2.96, 1.92, 1.36], [6.56, 0.93, 5.54], [5.43, 4.43, 6.64], [7.65, 3.28, 4.18], [7.78, 2.42, 2.88]], "N": [[7.32, 6.44, 6.75], [2.59, 3.92, 1.59], [2.0, 5.74, 5.03], [6.81, 2.84, 4.58], [0.16, 4.43, 6.01], [6.34, 0.25, 7.56], [7.15, 4.55, 7.79], [0.02, 0.03, 6.12], [5.93, 2.64, 0.31], [3.14, 8.09, 2.45], [5.69, 6.63, 0.34], [1.57, 5.96, 2.38], [8.25, 6.25, 4.5], [4.47, 0.9, 0.81], [7.85, 0.82, 3.95], [4.76, 4.61, 0.24], [0.99, 4.08, 3.88], [1.16, 2.03, 5.43], [1.55, 8.05, 4.23], [3.98, 6.01, 1.67], [7.65, 2.28, 6.91]]}}, "density": {"method": "It's an input.", "g_per_cm3": 3.12}, "pressure": {"method": "The static pressure at that density, in r²SCAN+rVV10 by our DFT code.", "known_error": "It was within 1.5 GPa of VASP's in 19 films. It depends on the quench, and isn't a prediction of a deposited film's stress.", "caution": "Some of these results are doubtful; see the notes after them.", "gpa": 46.9, "notes_on_the_results": {"caution": ["At this density the quenched network is strongly compressed, so the values below aren't those of a film that is free of stress."]}}, "thermal_conductivity": {"method": "Calculated by the harmonic theory of Allen and Feldman, in r²SCAN+rVV10 without spin, by our plane-wave PAW DFT code. That relaxed the cell's atoms again at its volume, to 0.003 eV/Å, and found its force constants by perturbation theory, at 500 eV and the k-point (¼, ¼, ¼). They were interpolated to 4×4×4 wavevectors, with the long-ranged forces of the Born charges. A mode's diffusivity sums its couplings to the others by the heat flux, and we gave that sum's delta function a Gaussian's standard deviation of 3 meV, which is four spacings of the lower half of the modes. The modes have Bose–Einstein statistics, and the structure is frozen at every temperature. Anharmonicity, the long free paths of sound waves, any electrons' heat and a film's interfaces are left out.", "known_error": "It failed its check, and can read far too low. For 17 films of silicon nitride, silicon and carbon at room temperature, it gave a median 0.7 of the measured value, and 0.4 to 1.0 for eight in ten. It told them apart no better than one constant does. Hydrogenated silicon came out at a third of the measured value, and a bulk diamond-like carbon at under a tenth. Three carbon films read 0.8 to 1.5 at room temperature, and 0.4 to 0.9 at 100 K.", "cautions": ["Some of these results are doubtful; see the notes after them."], "at_300_k_w_per_m_k": 2.06, "along_x_y_and_z_at_300_k_w_per_m_k": [2.02, 2.18, 1.98], "by_temperature_w_per_m_k": {"100 K": 0.453, "150 K": 0.884, "200 K": 1.32, "250 K": 1.72, "300 K": 2.06, "400 K": 2.58, "500 K": 2.93, "600 K": 3.18}, "notes_on_the_results": {"cautions": ["In this cell, halving or doubling the Gaussian changes the value at 300 K by 13%.", "In this cell, halving or doubling the Gaussian changes the value at 100 K by 39%."]}}, "dielectric_response": {"method": "Perturbation theory in r²SCAN+rVV10 by our DFT code, on a shifted 2×2×2 mesh, with the ions' part from the harmonic modes at Γ. One soft mode can dominate that part in a cell.", "known_error": "These weren't checked against measurements, and defect levels in a quenched cell's gap can inflate them. In 16 cells the electronic constant was a median 7% above that of a method in VASP, and the static one 11%.", "electronic_dielectric_constant": 5.73, "static_dielectric_constant": 8.22, "mean_born_charges_e": {"B": 1.77, "C": -0.11, "H": 0.15, "N": -1.9}}, "run_times": ["r²SCAN+rVV10 relaxation, perturbation theory with a field and Allen–Feldman sums in our DFT code (116 atoms): 371 s on 16 vCPUs (AMD EPYC)."]}